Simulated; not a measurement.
{"formula": "W5As4", "space_group": "I4/m", "property": "electric field gradients and quadrupole couplings", "method": {"name": "r²SCAN", "program": "dft", "known_error": "In our tests on 74 crystals, 83 quadrupole couplings of various elements lay typically 10% from the measured ones, and within 25% four times in five, though small ones can be far off."}, "notes": ["The gradients are for atoms at rest. Vzz is the tensor's principal value of largest size. A coupling is the size of eQVzz/h, for the isotope's tabulated quadrupole moment Q (Stone, IAEA, INDC(NDS)-0833, 2021). A site's number counts its element's sites in the structure's order.", "Spin–orbit coupling is left out, which can move the gradients at and beside W. In our tests it moved some heavy elements' by next to nothing, and Bi's in Bi₂Se₃ by over half.", "We haven't compared a gradient at W1 and W2 with measurement, so the known error doesn't cover it."], "caution": "Some of these results are doubtful; see the notes after them.", "values": {"sites": {"W1": {"Vzz_1e21_V_per_m2": -12.5, "asymmetry": 0.0}, "W2": {"Vzz_1e21_V_per_m2": -12.9, "asymmetry": 0.8}, "As": {"Vzz_1e21_V_per_m2": 14.0, "asymmetry": 0.68, "Vzz_axis": "at right angles to c", "isotope": "75As", "quadrupole_coupling_size_MHz": 105, "highest_NQR_line_MHz": 56.7}}}, "structure": {"cell": {"a": 9.616, "c": 3.297}, "sites": [["W", "2a", 0, 0, 0], ["W", "8h", 0.2986, 0.3797, 0], ["As", "8h", 0.0564, 0.2879, 0]], "relaxed_in": "r²SCAN", "starting_structure": "a calculated one from the Alexandria database"}, "ground_state": {"method": "r²SCAN", "program": "dft", "energy_above_hull_meV_per_atom": 30, "magnetic_order": "none"}, "notes_on_the_results": {"notes": ["By Löwdin's projections, As's p orbital along the axis of Vzz holds 1.11 electrons, and the two across it 1.20 each on average. These counts move charge from anions to cations, so they compare only between sites with like neighbours, and to about 0.03 electron. In our tests an imbalance of under 0.2 electron followed the gradient poorly.", "At W1 and W2, a coarser mesh of k-points may change the gradient by up to a quarter, or by 0.04 × 10²¹ V/m² where it is small."]}, "run_times": {"this_property": ["r²SCAN single point with electric field gradients, 2 runs (9 atoms): 11 s (1,280 k-points) and 20 s (2,592 k-points) on 16 vCPUs (AMD EPYC).", "r²SCAN single point (9 atoms, 625 k-points): 27 s on 4 vCPUs (AMD EPYC).", "Together these used 10 vCPU-minutes."]}}